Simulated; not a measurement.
{"formula": "Nd2CuO4", "space_group": "I4/mmm", "property": "the optical frequencies, with the atoms that move in each", "method": {"name": "lattice dynamics at Γ, starting from the crystal as relaxed in r²SCAN+rVV10", "program": "our DFT code", "run_in": "r²SCAN+rVV10", "as_run": ["Our DFT code calculated the vibrations at Γ from displacements in r²SCAN+rVV10, for the relaxed crystal, in its magnetic order and averaged over that order's domains."], "in_general": "The harmonic frequencies at the zone centre of the primitive cell are calculated in the ground state's own method and magnetic order, for a metal or an insulator. They leave out the longitudinal shift, anharmonicity and the rest of the zone, so they can't show that a crystal is stable. Against 15 or more crystals' measurements, r²SCAN's and HSE06's highest frequency was typically 2 or 3% off, more if soft. Our DFT code gives the force constants, or VASP the forces on displaced atoms, from which our own scripts take them. The scripts impose the crystal's symmetry and the acoustic sum rule, and find the modes.", "caveats": ["Our PAW files hold the 4f electrons of Nd in the core, as those of a trivalent ion, so its 4f moments and levels are left out unless a method treats that shell by name."]}, "notes": ["Our DFT code calculated the vibrations at Γ from displacements in r²SCAN+rVV10, for the relaxed crystal, in its magnetic order and averaged over that order's domains."], "values": {"lowest_optical_vibration_at_Γ_in_cm⁻¹": 125, "highest_vibration_at_Γ_without_the_longitudinal_shift_in_cm⁻¹": 520}, "structure": {"cell": {"a": 3.938, "c": 12.207}, "sites": [["Nd", "4e", 0, 0, 0.3514], ["Cu", "2a", 0, 0, 0], ["O", "4c", 0, 0.5, 0], ["O", "4d", 0, 0.5, 0.25]], "relaxed_in": "r²SCAN+rVV10", "starting_structure": "a measured one from the Crystallography Open Database"}, "notes_on_the_results": {"notes": ["Optical vibrations at Γ in cm⁻¹, each with the element that has the largest share of its kinetic energy: 125 (×2, 99% Nd), 128 (×2, 54% Cu), 137 (77% Cu), 233 (100% Nd), 280 (85% O), 283 (100% O), 299 (×2, 82% O), 353 (100% O), 372 (×2, 89% O), 498 (×2, 89% O), 516 (97% O), 520 (×2, 99% O). In a polar crystal these are the transverse frequencies.", "Each element's frequency in cm⁻¹, if one of its atoms moved in every primitive cell, all in step, with the other atoms held, as a root mean square over sites and directions: Nd 152, Cu 209 and O 399. That leaves out the forces between an atom and its own copies, the nearest 3.9 Å away, so an atom that moved alone could be far faster. The root mean square of all the frequencies at Γ, with the three acoustic ones as zero, is 322 cm⁻¹."]}, "run_times": {"this_calculation": ["Our DFT code, r²SCAN+rVV10 finite-difference Γ-point phonons with their ground state (14 atoms, 128 k-points, spin-polarised): 15 min on 16 vCPUs (AMD EPYC)."]}}